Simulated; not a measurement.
{"formula": "TlBi3F10", "space_group": "Fm-3m", "property": "band gap", "method": {"name": "HSE06, without phonons or spin–orbit coupling, but for the values that name the coupling", "program": "dft", "known_error": "In our tests on ten halides of Tl or Pb, HSE06 without spin–orbit coupling missed the measured gap by 0.3 eV on average, either way."}, "notes": ["HSE06's band edges were sought on its k-mesh, at points where the ground state's bands lie at or near their edges, and where its own levels pointed to a narrower gap. So a place that symmetry doesn't fix is usually taken from those bands, and is only rough.", "The change that spin–orbit coupling makes to the gap is from HSE06 made self-consistent with it.", "In our tests on five halides of Tl or Pb, HSE06's gap with the coupling was 0.4 to 1.0 eV narrower than the measured one.", "Coordinates of k are in the reciprocal axes of the conventional cell."], "structure": {"cell": {"a": 12.036}, "sites": [["Tl", "8c", 0.25, 0.25, 0.25], ["Bi", "24e", 0.2588, 0, 0], ["F", "32f", 0.3862, 0.3862, 0.3862], ["F", "48h", 0, 0.1639, 0.1639]], "relaxed_in": "r²SCAN", "starting_structure": "a calculated one from the Materials Project"}, "values": {"band_gap_eV": 5.76, "gap_type": "indirect", "valence_top_at": "Γ", "conduction_bottom_at": "near k = (0.2, 0.2, 0.2)", "least_direct_gap_eV": 5.83, "least_direct_gap_at": "near k = (0.13, 0.13, 0.13)", "band_gap_with_spin_orbit_eV": 4.88, "gap_type_with_spin_orbit": "indirect, but nearly direct", "least_direct_gap_with_spin_orbit_eV": 4.9}, "ground_state": {"method": "r²SCAN", "program": "dft", "energy_above_hull_meV_per_atom": 0, "band_gap_eV": 4.98, "band_gap_with_spin_orbit_eV": 4.1, "magnetic_order": "none"}, "notes_on_the_results": {"notes": ["At their nearest, the two edges' k-points lie 0.18 Å⁻¹ apart."]}, "run_times": {"this_property": ["HSE06 single point with band energies, 2 runs (28 atoms): 35 s (2×2×2 k-mesh, bands at 3 k-points) and 36 s (16 k-points, bands at 4 k-points) on 16 vCPUs (Intel Xeon).", "HSE06+SOC single point with band energies (28 atoms, 2×2×2 k-mesh, bands at 3 k-points): 3.3 min on 32 vCPUs (Intel Xeon).", "Together these used 2.1 vCPU-hours."]}}